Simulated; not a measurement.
{"material": "amorphous SiO₂/largely crystalline HfO₂ with an oxide layer of 75% Sc and 25% P", "family": "dipole layers between amorphous silica and largely crystalline hafnia", "design": {"dopant": "P", "codopant": "Sc", "share": 75}, "added_cations_1e14_per_cm2": {"P": 1.81, "Sc": 5.44}, "method": "Learned potentials made this structure. NEP89 quenched the two films, and PET-MAD relaxed them, and then, with every mass set to 25 u, melted the middle of the stack at 5000 K, held it at 3200 K for 4.5 ps, cooled it to 1400 K in 9 ps and then to 100 K, and relaxed it. r²SCAN at 500 eV (PAW, Γ point, dipole correction) then relaxed it for up to 12 steps, towards 0.12 eV/Å. Atoms tagged 0 stayed where the potentials put them, and those tagged 2 moved as one body. The undoped stacks' and crystalline oxides' values were calculated beforehand in the DFT code, with the same PAW files. A threshold shift is the vacuum step of a blank, which is the same stack with a layer of HfO₂, less this stack's. In trials with P alone, no chain of bonds joined the silica to the hafnia in 3 of 16 cells. The shift of such a cell is that of two separate faces with the oxide between them, and not of a bonded gate stack.", "check_against_measurements": "This method missed its check: for six elements, differences between mean shifts were 0.32 V off, where 0.25 was allowed and predicting no change gives 0.44. That supports a large change's direction, and not its size. The other quantities are unchecked. No measured shift was compared for P. Measured with Sc alone, in other stacks: −0.05 V for a whole film of its oxide, with fixed charge taken out (Adachi et al., ECS Transactions 11(4), 157, 2007).", "limits": "There is no silicon channel, gate metal or fixed charge, and the layer was put at the interface by hand. The potentials have no explicit long-range electrostatics. PET-MAD's energies favour large dipoles more than r²SCAN's do, so it probably exaggerates differences between layers. The slab's free faces can set its gap. The melt's height is fixed by an assumed volume for each oxide, which the added thickness mostly repeats.", "note": "This is one small glass. Its step scatters from glass to glass by 0.6 to 1.2 V, depending on the layer, so only the mean of many is a prediction. A state's shares are as the DFT code divides it among the atoms, and another division would give other shares.", "zero_of_the_shifts": "The blank only adds HfO₂ to HfO₂, which should shift nothing, yet its vacuum step lies 0.26 ± 0.05 V from that of the stack with no layer, for an unknown cause. So the zero of these shifts is unsure by about that much, and those from the blank were mostly more negative than the measured ones. This layer's mean shift is negative from the blank and positive from the stack with no layer, so the calculation doesn't show which way it moves a threshold.", "threshold_shift_of_all_cells_V": {"mean": -0.219, "standard_error": 0.077, "cells": 128, "mean_from_the_stack_with_no_layer": 0.046}, "r2SCAN": {"vacuum_step_hafnia_less_silica_eV": -1.48, "slab_gap_eV": 3.833, "highest_filled_state_shares": {"Si": 0.01, "O": 0.92, "Hf": 0.03, "P": 0.0, "Sc": 0.03}, "lowest_empty_state_shares": {"Si": 0.0, "O": 0.39, "Hf": 0.61, "P": 0.0, "Sc": 0.0}, "threshold_shift_V": 0.239, "largest_force_left_eV_per_angstrom": 0.108, "dopants": {"P": {"effective_coordination_number": 3.97, "oxygen_bond_angstrom": 1.537, "share_of_its_oxygens_on_Si": 0.25, "share_of_its_oxygens_on_Hf": 0.12}, "Sc": {"effective_coordination_number": 4.67, "oxygen_bond_angstrom": 2.058, "share_of_its_oxygens_on_Si": 0.48, "share_of_its_oxygens_on_Hf": 0.4}}, "Si_O_Si_bridges": 42, "oxygens_on_one_Si": 12, "O_O_bonds": 0}, "structure_from_the_learned_potentials": {"cell_angstrom": [10.5, 10.5, 29.0], "elements": "Si Si O O O O Si Si O Si Si Si O O Si O O O O O Si Si Si O Si Si O O Si Si O Si O O O O O Si Si O O O O O O O O O O O Si O Si O O O Si O O O Si O O O O O O O O Si Si O O O O O Hf Hf Hf O O O Hf O O O O O Hf O Hf O Hf O O O O Hf O O Hf O Hf Hf Hf O O Hf Hf O Hf O O O O O Hf O O O O O Hf Hf Hf O Hf O Hf O O O O O O Hf O O O O O Hf O Hf O O P Sc O Sc Sc P O O O O O O Sc O O O O Sc O Sc", "tags": "1110111010001000001010101001111100010000111001100100101001011110011001011121111112121222212121211222122211121122221211122121211222111122222211211111111111111111111111", "positions_angstrom": [[3.258, 8.413, 12.786], [8.007, 1.128, 9.222], [1.864, 5.683, 9.64], [2.651, 1.291, 7.275], [4.736, 8.469, 13.428], [8.579, 4.982, 13.829], [5.851, 7.262, 13.451], [8.625, 1.405, 6.166], [8.916, 3.82, 11.14], [2.862, 2.906, 7.206], [1.826, 6.92, 8.559], [10.411, 3.842, 6.116], [9.403, 6.742, 11.87], [6.499, 3.457, 7.439], [7.624, 4.631, 7.483], [4.256, 3.054, 6.284], [7.015, 5.874, 6.66], [8.949, 10.359, 5.743], [5.304, 6.289, 12.276], [7.37, 8.236, 5.618], [9.384, 0.449, 11.916], [3.783, 0.12, 7.313], [2.552, 4.236, 10.012], [3.461, 9.398, 6.282], [8.418, 8.0, 11.711], [7.291, 8.768, 8.824], [8.755, 1.414, 7.809], [9.382, 5.843, 19.152], [7.932, 1.25, 14.593], [7.538, 3.883, 10.32], [8.389, 0.985, 13.068], [4.953, 4.703, 12.1], [2.096, 7.242, 5.413], [6.136, 8.044, 7.934], [7.091, 1.838, 5.68], [2.683, 1.956, 12.617], [9.135, 4.276, 7.029], [0.604, 6.722, 5.9], [6.324, 7.329, 6.47], [3.176, 3.6, 8.664], [9.317, 9.321, 12.028], [2.293, 9.482, 13.562], [7.182, 2.407, 9.724], [7.843, 4.937, 9.047], [9.776, 2.42, 5.534], [7.603, 8.108, 10.298], [1.648, 8.386, 9.303], [1.421, 3.504, 6.699], [3.222, 7.095, 7.736], [9.11, 2.687, 20.141], [3.409, 7.758, 6.257], [8.639, 8.682, 7.865], [8.083, 4.213, 15.191], [4.869, 7.239, 5.749], [3.312, 8.814, 11.23], [10.0, 7.893, 5.635], [8.78, 8.806, 6.216], [1.992, 0.438, 10.405], [7.026, 10.352, 9.072], [6.292, 4.174, 11.33], [1.655, 1.677, 11.434], [7.389, 7.816, 13.047], [1.489, 3.131, 10.617], [5.224, 0.85, 7.088], [3.758, 9.966, 8.774], [2.497, 6.969, 13.042], [3.722, 4.529, 11.064], [0.204, 5.249, 5.279], [0.657, 6.54, 7.517], [2.661, 9.54, 9.915], [5.748, 2.313, 6.567], [9.061, 0.764, 10.372], [7.007, 4.461, 18.25], [4.355, 5.345, 17.645], [8.071, 2.626, 23.715], [1.047, 0.913, 17.827], [7.874, 6.386, 17.91], [5.265, 4.549, 19.45], [5.305, 7.83, 19.574], [2.738, 5.678, 15.215], [8.586, 0.284, 15.746], [2.821, 6.131, 23.709], [10.365, 7.674, 19.58], [0.012, 2.629, 23.658], [1.713, 4.412, 18.187], [8.073, 6.125, 23.71], [2.814, 9.63, 23.713], [10.466, 7.882, 21.701], [9.217, 7.878, 23.288], [1.151, 7.701, 18.033], [6.63, 9.626, 22.188], [1.226, 2.525, 20.011], [9.218, 0.875, 23.29], [1.216, 6.066, 20.079], [7.743, 4.373, 21.898], [6.377, 7.7, 17.919], [8.695, 8.296, 18.815], [3.964, 0.878, 23.288], [5.216, 0.876, 21.703], [7.746, 0.874, 21.902], [2.584, 2.626, 17.629], [5.217, 7.876, 21.701], [3.964, 7.879, 23.285], [3.967, 4.378, 23.29], [10.338, 1.058, 19.581], [5.972, 9.737, 19.937], [3.958, 6.087, 19.986], [1.381, 6.131, 22.182], [7.69, 9.517, 17.246], [6.539, 6.203, 20.051], [6.631, 6.125, 22.187], [7.744, 7.878, 21.9], [5.216, 4.377, 21.705], [10.468, 0.878, 21.702], [0.895, 9.654, 19.866], [0.013, 6.13, 23.655], [2.672, 6.221, 18.485], [6.569, 3.974, 15.547], [6.401, 2.663, 20.1], [2.494, 7.882, 21.894], [2.496, 0.881, 21.896], [3.592, 0.602, 18.159], [6.63, 2.624, 22.188], [7.847, 2.607, 18.556], [1.378, 9.631, 22.183], [0.477, 6.747, 14.545], [5.099, 1.118, 19.482], [0.008, 9.631, 23.657], [1.381, 2.63, 22.185], [2.819, 2.63, 23.714], [8.453, 7.884, 16.311], [5.968, 9.812, 16.477], [6.24, 1.503, 17.874], [4.001, 2.927, 19.199], [5.255, 9.626, 23.656], [9.218, 4.375, 23.285], [5.261, 2.626, 23.662], [5.263, 6.13, 23.661], [8.066, 9.627, 23.721], [2.495, 4.38, 21.898], [3.552, 8.261, 18.669], [0.068, 4.195, 19.496], [10.467, 4.376, 21.7], [2.163, 9.566, 18.059], [0.769, 0.349, 14.946], [6.368, 1.406, 14.645], [1.765, 6.031, 14.1], [4.871, 4.943, 15.609], [1.351, 4.743, 13.328], [9.918, 4.916, 12.3], [10.354, 1.706, 16.251], [2.153, 10.261, 14.901], [1.436, 2.799, 15.88], [4.466, 4.127, 13.56], [9.756, 3.058, 17.82], [5.956, 6.541, 14.865], [2.344, 9.275, 16.074], [8.682, 5.353, 16.231], [5.15, 1.013, 16.089], [8.762, 2.682, 15.1], [3.978, 2.965, 16.21], [0.271, 1.227, 12.16], [8.714, 0.585, 18.456], [8.94, 6.866, 14.737], [3.284, 0.798, 15.005], [2.829, 2.926, 14.306]]}, "structure_after_r2SCAN": {"cell_angstrom": [10.5, 10.5, 29.0], "elements": "Si Si O O O O Si Si O Si Si Si O O Si O O O O O Si Si Si O Si Si O O Si Si O Si O O O O O Si Si O O O O O O O O O O O Si O Si O O O Si O O O Si O O O O O O O O Si Si O O O O O Hf Hf Hf O O O Hf O O O O O Hf O Hf O Hf O O O O Hf O O Hf O Hf Hf Hf O O Hf Hf O Hf O O O O O Hf O O O O O Hf Hf Hf O Hf O Hf O O O O O O Hf O O O O O Hf O Hf O O P Sc O Sc Sc P O O O O O O Sc O O O O Sc O Sc", "tags": "1110111010001000001010101001111100010000111001100100101001011110011001011121111112121222212121211222122211121122221211122121211222111122222211211111111111111111111111", "positions_angstrom": [[3.483, 8.493, 12.638], [8.04, 1.104, 9.215], [1.861, 5.709, 9.658], [2.651, 1.291, 7.275], [4.983, 8.605, 13.22], [8.837, 5.153, 13.551], [6.066, 7.37, 13.274], [8.625, 1.405, 6.166], [9.061, 3.818, 11.05], [2.862, 2.906, 7.206], [1.826, 6.92, 8.559], [10.411, 3.842, 6.116], [9.654, 6.81, 11.625], [6.499, 3.457, 7.439], [7.624, 4.631, 7.483], [4.256, 3.054, 6.284], [7.015, 5.874, 6.66], [8.949, 10.359, 5.743], [5.511, 6.407, 12.088], [7.37, 8.236, 5.618], [9.531, 0.478, 11.783], [3.783, 0.12, 7.313], [2.618, 4.295, 9.999], [3.461, 9.398, 6.282], [8.629, 8.04, 11.571], [7.291, 8.768, 8.824], [8.755, 1.414, 7.809], [9.69, 6.073, 18.793], [8.085, 1.43, 14.339], [7.642, 3.869, 10.306], [8.45, 1.035, 12.824], [5.098, 4.832, 11.969], [2.096, 7.242, 5.413], [6.136, 8.044, 7.934], [7.091, 1.838, 5.68], [2.853, 2.025, 12.45], [9.135, 4.276, 7.029], [0.604, 6.722, 5.9], [6.324, 7.329, 6.47], [3.176, 3.6, 8.664], [9.529, 9.352, 11.924], [2.522, 9.628, 13.311], [7.253, 2.387, 9.753], [7.843, 4.937, 9.047], [9.776, 2.42, 5.534], [7.671, 8.119, 10.264], [1.622, 8.398, 9.276], [1.421, 3.504, 6.699], [3.222, 7.095, 7.736], [9.421, 2.929, 19.789], [3.409, 7.758, 6.257], [8.639, 8.682, 7.865], [8.326, 4.385, 14.896], [4.869, 7.239, 5.749], [3.442, 8.793, 11.073], [10.0, 7.893, 5.635], [8.78, 8.806, 6.216], [2.006, 0.453, 10.356], [7.026, 10.352, 9.072], [6.424, 4.179, 11.325], [1.746, 1.728, 11.358], [7.636, 7.858, 12.918], [1.532, 3.228, 10.624], [5.224, 0.85, 7.088], [3.758, 9.966, 8.774], [2.771, 7.051, 12.95], [3.857, 4.648, 10.944], [0.204, 5.249, 5.279], [0.657, 6.54, 7.517], [2.655, 9.542, 9.872], [5.748, 2.313, 6.567], [9.212, 0.722, 10.234], [7.289, 4.68, 17.933], [4.658, 5.531, 17.36], [8.41, 2.87, 23.35], [1.305, 1.092, 17.508], [8.142, 6.6, 17.598], [5.552, 4.77, 19.117], [5.585, 8.058, 19.223], [2.918, 5.852, 15.163], [8.769, 0.48, 15.479], [3.16, 6.374, 23.344], [10.651, 7.895, 19.235], [0.352, 2.873, 23.293], [1.991, 4.64, 17.854], [8.412, 6.368, 23.345], [3.154, 9.874, 23.347], [10.806, 8.125, 21.336], [9.557, 8.122, 22.922], [1.423, 7.923, 17.698], [6.97, 9.87, 21.822], [1.543, 2.744, 19.614], [9.558, 1.119, 22.925], [1.526, 6.305, 19.724], [8.083, 4.616, 21.533], [6.651, 7.919, 17.585], [8.971, 8.526, 18.514], [4.304, 1.121, 22.923], [5.556, 1.12, 21.338], [8.085, 1.117, 21.537], [2.798, 2.803, 17.401], [5.556, 8.119, 21.336], [4.304, 8.123, 22.92], [4.306, 4.622, 22.924], [10.617, 1.28, 19.242], [6.295, 9.963, 19.564], [4.248, 6.322, 19.646], [1.72, 6.375, 21.817], [7.908, 9.716, 16.974], [6.85, 6.442, 19.692], [6.97, 6.369, 21.822], [8.084, 8.121, 21.535], [5.556, 4.62, 21.34], [10.807, 1.121, 21.337], [1.202, 9.875, 19.543], [0.353, 6.374, 23.29], [2.962, 6.445, 18.121], [6.832, 4.119, 15.293], [6.719, 2.881, 19.753], [2.834, 8.125, 21.528], [2.835, 1.124, 21.531], [3.86, 0.809, 17.88], [6.969, 2.867, 21.823], [8.127, 2.828, 18.203], [1.718, 9.874, 21.817], [0.716, 6.933, 14.377], [5.398, 1.35, 19.148], [0.348, 9.874, 23.292], [1.721, 2.873, 21.819], [3.159, 2.874, 23.348], [8.699, 8.085, 16.019], [6.184, 9.999, 16.199], [6.515, 1.722, 17.539], [4.295, 3.143, 18.901], [5.595, 9.87, 23.29], [9.557, 4.618, 22.92], [5.601, 2.87, 23.296], [5.603, 6.374, 23.296], [8.405, 9.87, 23.355], [2.835, 4.623, 21.533], [3.842, 8.469, 18.309], [0.356, 4.434, 19.133], [10.807, 4.619, 21.334], [2.439, 9.765, 17.757], [0.983, 0.466, 14.7], [6.53, 1.638, 14.392], [1.986, 6.166, 14.005], [5.103, 5.049, 15.389], [1.568, 4.875, 13.238], [10.183, 4.976, 12.038], [10.573, 1.862, 15.944], [2.374, 10.399, 14.648], [1.656, 2.959, 15.629], [4.597, 4.299, 13.422], [10.035, 3.269, 17.472], [6.13, 6.668, 14.69], [2.6, 9.399, 15.791], [8.926, 5.528, 15.936], [5.336, 1.18, 15.828], [8.991, 2.844, 14.767], [4.193, 3.121, 15.981], [0.366, 1.317, 12.098], [8.988, 0.812, 18.139], [9.199, 7.039, 14.473], [3.48, 0.953, 14.77], [3.018, 3.062, 14.11]]}, "run_times": ["melt and quench of 2 cells with the learned potential PET-MAD, 64 runs (166 atoms): 2,189 to 5,757 s each on 4 vCPUs (AMD EPYC, Intel Xeon).", "r²SCAN relaxation, 128 runs (166 atoms): 149 to 872 s each on 16 vCPUs (AMD EPYC, Intel Xeon).", "HSE06 single point, 4 runs (166 atoms): 520 to 951 s each on 16 vCPUs (AMD EPYC, Intel Xeon)."]}